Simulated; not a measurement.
{"formula": "C10H8CdN2O2S2", "space_group": "P2_1/c", "property": "band gap", "method": {"name": "HSE06, without phonons or spin–orbit coupling, but for the values that name the coupling", "program": "dft", "known_error": "In our tests on 150 semiconductors to which it gave 1 to 4 eV, HSE06 missed the measured gap by 0.3 eV on average, and was up to about 1 eV too narrow in ionic ones."}, "notes": ["HSE06's band edges were sought on its k-mesh, at points where the ground state's bands lie at or near their edges, and where its own levels pointed to a narrower gap. So a place that symmetry doesn't fix is usually taken from those bands, and is only rough.", "Coordinates of k are in the reciprocal axes of the conventional cell."], "values": {"band_gap_eV": 3.03, "gap_type": "indirect", "valence_top_at": "zone-boundary point k = (0, 0.5, 0.5)", "conduction_bottom_at": "zone-boundary point k = (0.5, 0, 0)", "least_direct_gap_eV": 3.35, "least_direct_gap_at": "near k = (0.01, 0, 0.43)", "band_gap_with_spin_orbit_eV": 3.03}, "structure": {"cell": {"a": 3.757, "b": 18.602, "c": 8.623, "beta": 112.02}, "sites": [["N", "4e", 0.0122, 0.0748, 0.3262], ["H", "4e", 0.1661, 0.7575, 0.0058], ["H", "4e", 0.2554, 0.1625, 0.69], ["H", "4e", 0.3657, 0.0476, 0.5659], ["H", "4e", 0.4753, 0.7275, 0.3063], ["Cd", "2a", 0, 0, 0], ["C", "4e", 0.1195, 0.1541, 0.5563], ["C", "4e", 0.1152, 0.7056, 0.0509], ["C", "4e", 0.1807, 0.0898, 0.492], ["C", "4e", 0.2316, 0.6234, 0.2839], ["C", "4e", 0.2873, 0.6895, 0.2189], ["O", "4e", 0.0876, 0.0118, 0.2762], ["S", "4e", 0.46, 0.6032, 0.4937]], "relaxed_in": "r²SCAN+rVV10", "starting_structure": "a measured one from the Crystallography Open Database"}, "ground_state": {"method": "r²SCAN+rVV10", "program": "dft", "energy_above_hull_meV_per_atom": 353, "band_gap_eV": 2.35, "magnetic_order": "none"}, "notes_on_the_results": {"notes": ["Spin–orbit coupling doesn't change the gap in r²SCAN on this structure, and so is taken not to change HSE06's."]}, "run_times": {"this_property": ["HSE06 single point with band energies (50 atoms, 24 k-points, bands at 5 k-points): 38 s on 32 vCPUs (AMD EPYC).", "r²SCAN single point, 2 runs (50 atoms): 8 s (20 k-points) and 17 s (80 k-points) on 16 vCPUs (AMD EPYC).", "r²SCAN single point with band energies, 4 runs (50 atoms, 20 k-points): from 9 s (bands at 10 k-points) to 17 s (bands at 43 k-points) on 16 vCPUs (AMD EPYC), summing to 56 s.", "r²SCAN+SOC single point with band energies (50 atoms, 20 k-points, with a search for the band edges over many further k-points): 26 s on 16 vCPUs (AMD EPYC).", "Together these used 49 vCPU-minutes.", "Of these, the runs added for a study of the band edges with spin–orbit coupling (methods run: r²SCAN, r²SCAN+SOC) used 29 vCPU-minutes.", "A calculation may also rest on runs that weren't added for it."]}}